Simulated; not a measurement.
{"formula": "BaBiO(AsO4)", "space_group": "P-1", "property": "large polarons", "method": {"name": "r²SCAN, by Fröhlich's model and Feynman's solution of it, from the band masses, the Born charges and the vibrations at Γ", "program": "dft", "known_error": "In our tests on six simple semiconductors and halides, the electrons' coupling lay within 20% of the value that follows from measurements in five (listed by Devreese, arXiv:cond-mat/0004497) and was half of it in CuCl (whose measured phonon we took from memory), and holes, edges of d or f bands and compounds of Pb, Bi or Po weren't tested."}, "notes": ["Spin–orbit coupling is left out. Where an edge is made of the levels of Bi or As, other than s levels, it can change that carrier's mass severalfold, and the other values change with the mass.", "Masses are in electron masses, at the polar phonons' energy from each band edge, and α is the Fröhlich coupling. The model leaves out short-range forces, which can trap a carrier whatever its α.", "Here k is in the reciprocal vectors of the cell that is given.", "The remaining notes are on the crystal's structure and ground state.", "With spin–orbit coupling a gap in r²SCAN is usually too narrow, so it needn't be nearer the real one than the gap without."], "caution": "Some of these results are doubtful; see the notes after them.", "values": {"electron_frohlich_coupling": 3.37, "electron_polaron_binding_meV": 162, "electron_polaron_mass_m_e": 1.9, "hole_frohlich_coupling": 5.62, "hole_polaron_binding_meV": null, "hole_polaron_mass_m_e": null, "mean_longitudinal_polar_phonon_meV": 46}, "structure": {"cell": {"a": 6.257, "b": 7.193, "c": 7.257, "alpha": 106.93, "beta": 103.16, "gamma": 108.85}, "sites": [["Ba", "2i", 0.1871, 0.3371, 0.1311], ["Bi", "2i", 0.3872, 0.9521, 0.7444], ["As", "2i", 0.1777, 0.3537, 0.6523], ["O", "2i", 0.0229, 0.6374, 0.2312], ["O", "2i", 0.0423, 0.178, 0.4032], ["O", "2i", 0.2746, 0.9672, 0.9954], ["O", "2i", 0.3414, 0.5939, 0.6507], ["O", "2i", 0.3867, 0.294, 0.7913]], "relaxed_in": "r²SCAN", "starting_structure": "a guess, made by putting other elements into another crystal's structure, and relaxing or resizing it with learned potentials"}, "ground_state": {"method": "r²SCAN", "program": "dft", "energy_above_hull_meV_per_atom": 2, "magnetic_order": "none"}, "notes_on_the_results": {"notes": ["ε∞ is 3.57 and ε₀ is 12.6, and 1/ε∞ − 1/ε₀, as a mean over directions, is 0.198. The longitudinal polar modes that screen most lie between 21 and 105 meV. One mean stands for them only roughly.", "Electrons, at the zone-boundary point k = (0.5, −0.5, 0): the conductivity mass is 0.79, and α uses ⟨√m⟩² = 0.89. Summed over the polar modes, α is 3.37, and with a mean phonon of 46 meV the length √(ħ/2mω) is 9.7 Å. The polaron is bound by 162 meV, and its mass is 1.9. With the band's anisotropy, the coupling is taken to add to the polaron's mass as α = 3.80 would in a round band. By direction and band, the masses run from about 0.51 to 2.6 or more, so one mass stands for them only roughly. Another valley at a point near k = (0.03, 0.51, −0.09), 0.07 eV further from the gap, is left out.", "Holes, at the zone-boundary point k = (0.5, −0.5, 0): the conductivity mass is 2.1, and α uses ⟨√m⟩² = 2.5. Summed over the polar modes, α is 5.62, and with a mean phonon of 47 meV the length √(ħ/2mω) is 5.7 Å. The polaron is bound by 290 meV, and its mass is 26. With the band's anisotropy, the coupling is taken to add to the polaron's mass as α = 6.79 would in a round band. By direction and band, the masses run from about 1.3 to 8.6 or more, so one mass stands for them only roughly. The polaron's binding and mass count as no value, since so strongly coupled a carrier may well trap itself and hop, which a large polaron's model doesn't describe.", "The remaining notes are on the crystal's structure and ground state.", "Without spin–orbit coupling, a wide gap in r²SCAN of an oxide of Bi is typically within about 10% of the measured edge of absorption."]}, "run_times": {"this_property": ["r²SCAN DFPT Γ-point phonons, permittivity and Born charges with their ground state (16 atoms, 36 k-points, further k-points of its own for the field's response): 98 s on 16 vCPUs (Intel Xeon).", "r²SCAN single point with band energies (16 atoms, 36 k-points, bands at 189 k-points): 16 s on 16 vCPUs (Intel Xeon).", "r²SCAN single point with band energies, 3 runs (16 atoms, 36 k-points): from 15 s (bands at 7 k-points) to 17 s (bands at 15 k-points) on 4 vCPUs (Intel Xeon), summing to 49 s.", "Together these used 34 vCPU-minutes."]}}